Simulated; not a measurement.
{"formula": "La3Pd2Cu4", "space_group": "C2/m", "property": "Bader charges", "method": {"name": "r²SCAN, with Bader's analysis of the density", "program": "our DFT code", "known_error": "In our tests on over 100 crystals, our DFT code's and VASP's mean charges of an element differed by 0.01 e in the median, and by about 0.3 e at most, in perchlorates, where our DFT code's match a calculation with all the electrons."}, "notes": ["Sites are numbered by element in the order of the structure's list, and are given only where an element's atoms differ by 0.05 e or more.", "A Bader charge is not an oxidation state: in a salt it's usually smaller, and in an alloy it also counts how the atoms share the space.", "Our own script averages the atoms' charges, and gives any maximum of the density on a bond between two like atoms of a non-metal or metalloid to those atoms.", "Electrons between the atoms, as in an electride, count as an atom's unless the density has a maximum there."], "structure": {"cell": {"a": 10.925, "b": 4.299, "c": 8.555, "beta": 107.65}, "sites": [["La", "2a", 0, 0, 0], ["La", "4i", 0.3306, 0, 0.3357], ["Pd", "4i", 0.3885, 0, 0.7274], ["Cu", "4i", 0.0486, 0, 0.391], ["Cu", "4i", 0.2736, 0, 0.9493]], "relaxed_in": "r²SCAN", "starting_structure": "a calculated one from the Alexandria database"}, "values": {"mean_charges_e": {"La": 1.5, "Pd": -1.12, "Cu": -0.57}, "charges_of_unlike_sites_e": {"Cu1": -0.53, "Cu2": -0.6}, "mean_basin_volumes_Å3": {"La": 22.3, "Pd": 24.6, "Cu": 18.8}}, "ground_state": {"method": "r²SCAN", "program": "our DFT code", "energy_above_hull_meV_per_atom": 13, "magnetic_order": "none"}, "run_times": {"this_property": ["Our DFT code, r²SCAN single point with Bader charges (9 atoms, 480 k-points): 21 s on 16 vCPUs (AMD EPYC)."]}}